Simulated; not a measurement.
{"formula": "PbGa2UBr8", "space_group": "P2/m", "property": "Bader charges", "method": {"name": "r²SCAN+U (U = 1 eV on uranium), with Bader's analysis of the density", "program": "our DFT code", "known_error": "In our tests on over 100 crystals, our DFT code's and VASP's mean charges of an element differed by 0.01 e in the median, and by about 0.3 e at most, in perchlorates, where our DFT code's match a calculation with all the electrons."}, "notes": ["A Bader charge is not an oxidation state: in a salt it's usually smaller, and in an alloy it also counts how the atoms share the space.", "Our own script averages the atoms' charges, and gives any maximum of the density on a bond between two like atoms of a non-metal or metalloid to those atoms.", "The values leave out spin–orbit coupling.", "The remaining notes are on the crystal's structure and ground state.", "The ground state's moments on uranium are the spins alone, without the orbital moments that spin–orbit coupling brings. The real moments on uranium, and their order, may be quite different, or they may vanish.", "In our tests on UO₂, CeO₂ and CeF₃, the gap in r²SCAN+U was about 1 to 3 eV too narrow (against the measured gaps in Chen and Kaltsoyannis, J. Phys. Chem. C 126, 11426, 2022; Lukens et al., Chemical Science, 2023; and Itoh et al., Journal of Luminescence, 2009).", "r²SCAN+U can choose the wrong magnetic order, or give one to a crystal that really has none."], "caution": "The crystal's structure or ground state is in some doubt; see the notes after the results.", "structure": {"cell": {"a": 6.925, "b": 8.87, "c": 7.229, "beta": 92.06}, "sites": [["Pb", "1a", 0, 0, 0], ["Ga", "2l", 0.5, 0.2333, 0.5], ["U", "1b", 0, 0.5, 0], ["Br", "2m", 0.2619, 0, 0.3427], ["Br", "2n", 0.2184, 0.5, 0.3211], ["Br", "4o", 0.2341, 0.2662, 0.8584]], "relaxed_in": "r²SCAN+U (U = 1 eV on uranium)", "starting_structure": "a calculated one from the Alexandria database"}, "values": {"mean_charges_e": {"Pb": 1.23, "Ga": 0.71, "U": 2.24, "Br": -0.61}, "mean_basin_volumes_Å3": {"Pb": 26.3, "Ga": 25.4, "U": 20.6, "Br": 41.6}}, "ground_state": {"method": "r²SCAN+U", "program": "our DFT code", "energy_above_hull_meV_per_atom": 114, "magnetic_order": "ferromagnetic", "kind_of_order_is_decided_in_this_method": false}, "notes_on_the_results": {"notes": ["The basins leave out 3% of the cell, where the density is under 0.001 electrons per bohr³.", "The remaining notes are on the crystal's structure and ground state.", "The magnetic order is undecided, since the lowest states are too close to rank with confidence.", "The gap depends on the order: in r²SCAN+U and on the same k-points, another state, with opposed spins and no net moment, has a gap that is 0.05 eV wider.", "An order of the f orbitals shifts atoms by up to 0.02 Å, which is averaged out in the structure that is given."]}, "run_times": {"this_property": ["Our DFT code, r²SCAN+U single point with Bader charges (12 atoms, 96 k-points, spin-polarised): 84 s on 16 vCPUs (Intel Xeon)."]}}